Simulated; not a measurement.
{"material": "amorphous Ti₆₅Hf₃₅ oxide", "nominal_atomic_percent": {"Hf": 11.67, "O": 66.67, "Ti": 21.67}, "how_its_cells_were_made": "The learned potential PET-MAD-S 1.6 cooled 6 melts of about 102 atoms (starting temperature 3700 to 4100 K) at 82 to 90 K/ps, with its pressure corrected to DFT's, to 45% of their starting temperature, and then to 300 K in a few ps. VASP, in r²SCAN+rVV10 without spin, then relaxed each glass's atoms and volume at 0 K. Springs kept the hot anions from pairing. So fast a quench leaves more disorder than a real glass has, and the composition may really crystallise or unmix.", "cell": "Number 2 of 6. One cell's values scatter about the glass's.", "atoms_in_the_cell": {"Hf": 12, "O": 68, "Ti": 22}, "structure": {"method": "A learned potential's quench, last relaxed in r²SCAN+rVV10 by our DFT code.", "cubic_cell_side_angstrom": 10.463, "positions_angstrom": {"Hf": [[0.1, 3.6, 5.1], [3.53, 4.91, 3.49], [8.6, 10.28, 9.75], [8.73, 7.27, 7.23], [6.68, 5.09, 1.85], [10.27, 9.97, 3.92], [9.15, 6.74, 0.35], [6.47, 5.72, 5.42], [3.36, 4.97, 7.16], [0.46, 4.85, 2.24], [6.71, 2.24, 0.12], [3.6, 5.07, 0.16]], "O": [[2.81, 6.9, 6.97], [8.34, 6.17, 2.21], [2.96, 1.29, 2.41], [4.09, 8.85, 5.84], [1.73, 8.5, 10.15], [5.68, 4.15, 0.17], [6.57, 8.13, 1.7], [7.15, 6.0, 7.5], [0.44, 3.33, 8.96], [9.07, 8.68, 0.32], [7.26, 6.07, 10.37], [8.75, 2.62, 5.21], [9.69, 10.0, 5.9], [4.4, 5.28, 5.47], [4.31, 8.49, 8.5], [2.12, 5.66, 9.01], [6.5, 3.81, 6.28], [1.49, 4.33, 6.58], [2.53, 0.83, 10.19], [3.15, 3.27, 9.65], [3.92, 7.05, 10.44], [4.35, 3.11, 4.14], [4.17, 0.89, 5.15], [0.31, 7.91, 4.19], [1.7, 9.57, 5.07], [1.75, 3.81, 3.68], [9.46, 4.2, 6.91], [0.29, 1.18, 1.28], [0.18, 0.09, 9.37], [1.35, 3.31, 1.16], [1.02, 9.45, 2.25], [5.52, 9.97, 3.23], [9.88, 3.16, 2.97], [2.3, 5.81, 1.88], [2.38, 6.64, 4.29], [3.97, 0.34, 7.76], [8.7, 8.71, 3.2], [6.89, 8.53, 6.7], [7.27, 3.38, 8.77], [3.93, 2.92, 7.06], [8.96, 1.21, 7.63], [6.64, 1.42, 6.66], [8.31, 6.76, 5.28], [4.92, 1.56, 9.65], [3.7, 3.72, 1.7], [9.62, 6.25, 8.86], [8.69, 0.71, 3.07], [4.71, 9.55, 0.38], [0.18, 6.85, 6.62], [8.72, 1.87, 10.21], [9.73, 4.58, 0.57], [7.27, 10.1, 4.94], [6.88, 4.71, 3.82], [4.72, 5.29, 8.61], [0.68, 1.45, 4.31], [5.28, 1.74, 1.6], [0.13, 6.87, 1.86], [9.06, 9.08, 8.03], [6.85, 10.24, 8.72], [6.39, 1.93, 4.07], [4.86, 5.92, 2.14], [1.66, 1.18, 7.25], [7.24, 0.23, 0.86], [3.38, 8.35, 2.5], [7.45, 3.17, 1.77], [1.62, 9.0, 7.5], [5.87, 7.35, 4.36], [10.18, 5.33, 4.14]], "Ti": [[8.12, 2.37, 3.42], [7.79, 10.24, 6.65], [9.2, 6.95, 3.69], [3.11, 1.84, 8.39], [5.32, 2.55, 5.69], [5.07, 10.05, 9.15], [0.32, 10.33, 7.49], [10.27, 2.85, 0.11], [3.07, 10.29, 6.1], [3.64, 2.11, 0.74], [4.73, 8.02, 1.37], [1.76, 7.62, 2.74], [5.78, 8.91, 5.12], [1.59, 7.69, 5.8], [4.76, 1.26, 3.3], [0.33, 4.9, 8.04], [2.77, 7.67, 8.83], [1.29, 10.1, 0.41], [7.22, 9.67, 2.41], [8.03, 2.71, 7.05], [1.24, 2.02, 2.67], [6.5, 5.06, 8.99]]}}, "density": {"method": "The volume that VASP's r²SCAN+rVV10 gave after the learned potential's quench.", "known_error": "It was 4% from the measured density (root mean square) in 45 oxide glasses and dense films.", "g_per_cm3": 6.21}, "thermal_conductivity": {"method": "Calculated by the harmonic theory of Allen and Feldman, in r²SCAN+rVV10 without spin, by our plane-wave PAW DFT code. That relaxed the cell's atoms again at its volume, to 0.003 eV/Å, and found its force constants by perturbation theory, at 500 eV and Γ. They were interpolated to 4×4×4 wavevectors, with the long-ranged forces of the Born charges. A mode's diffusivity sums its couplings to the others by the heat flux, and we gave that sum's delta function a Gaussian's standard deviation of 1.2 meV, which is four spacings of the lower half of the modes. The modes have Bose–Einstein statistics, and the structure is frozen at every temperature. Anharmonicity, the long free paths of sound waves, any electrons' heat and a film's interfaces are left out.", "known_error": "It usually reads low, and it failed its check on films. For about 55 bulk oxide glasses at room temperature, it gave a median 0.8 of the measured value, and 0.65 to 1.1 for eight in ten. About a quarter of those were measured as diffusivities, which we multiplied by our own heat capacities. For 19 oxide and nitride films the median was 0.8 too, but that range was 0.5 to 1.6, and it predicted the changes between one laboratory's films no better than assuming none. In–Zn and In–Ga–Zn oxides read 0.45 to 0.75, and no oxide of Hf or Zr could be checked. Other temperatures are nearly unchecked, and the cold values can be much lower still, as Si₃N₄'s was at 100 K.", "cautions": ["Some of these results are doubtful; see the notes after them."], "at_300_k_w_per_m_k": 1.03, "along_x_y_and_z_at_300_k_w_per_m_k": [1.04, 0.943, 1.1], "by_temperature_w_per_m_k": {"100 K": 0.449, "150 K": 0.665, "200 K": 0.827, "250 K": 0.944, "300 K": 1.03, "400 K": 1.14, "500 K": 1.2, "600 K": 1.23}, "notes_on_the_results": {"cautions": ["In this cell, some interpolated modes away from Γ are imaginary, and are left out."]}}, "dielectric_response": {"method": "Perturbation theory in r²SCAN+rVV10 by our DFT code, on a shifted 2×2×2 mesh, with the ions' part from the harmonic modes at Γ. One soft mode can dominate that part in a cell.", "known_error": "These weren't themselves checked against measurements. In 356 oxide cells both constants were a median 2% above those of a method in VASP, whose static constant erred by about 25% against measured oxides. That one was 1.6 to 1.8 times too high for five of nine films with much La or Zr, and only 0.4 to 0.6 of the four highest measured constants, those of Nb₂O₅, SrTa₂O₆, LaLuO₃ and a bismuth borate.", "electronic_dielectric_constant": 5.39, "static_dielectric_constant": 28.8, "mean_born_charges_e": {"Hf": 5.41, "O": -2.63, "Ti": 5.19}}, "run_times": ["r²SCAN+rVV10 relaxation, perturbation theory with a field and Allen–Feldman sums in our DFT code (102 atoms): 769 s on 16 vCPUs (AMD EPYC)."]}